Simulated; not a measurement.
{"formula": "BaPdUO6", "space_group": "P-31c", "property": "refractive index and optical absorption", "method": {"name": "r²SCAN by independent particles, moved to HSE06's gap, without excitons, local fields, phonons or spin–orbit coupling", "program": "dft", "known_error": "In our tests on 54 crystals with direct gaps over 1.2 eV, it missed the refractive index measured below the gap by 3% on average, while Abbe numbers were about a quarter too high, and absorption near the edge was often only half the measured."}, "notes": ["With an empty 5f shell, the real absorption can begin far under HSE06's gap. UO₃'s begins about 1 eV under it (Wei et al., Chem. Sci. 16, 6744, 2025), and uranyl salts absorb from 2.5 eV (Skrodzki et al., Sci. Rep. 8, 11629, 2018), though our HSE06 gives UO₂F₂ a gap of 5.0 eV. If p, d or f levels of uranium form a band edge, spin–orbit coupling mixes them, which can brighten a weak or forbidden transition, though not one that parity forbids. r²SCAN misplaces the f levels of uranium, so the transitions from or to them are unreliable.", "If this gap lies between the filled and the empty d levels of Pd, excitations within that shell can absorb light far below it.", "The onsets share the error of HSE06's gap. In our three tests on gaps that end in an empty f level, HSE06 without spin–orbit coupling lay 0 to 1.1 eV above the measured optical gap.", "The remaining notes are on the crystal's structure and ground state.", "Where empty 5f levels set the gap, that in r²SCAN can be far narrower than a hybrid functional's, and we haven't tested it against measurement.", "With spin–orbit coupling a gap in r²SCAN is usually too narrow, so it needn't be nearer the real one than the gap without."], "caution": "Some of these results are doubtful; see the notes after them.", "structure": {"cell": {"a": 5.396, "c": 11.733}, "sites": [["Ba", "2b", 0, 0, 0], ["Pd", "2c", "1/3", "2/3", 0.25], ["U", "2d", "2/3", "1/3", 0.25], ["O", "12i", 0.0101, 0.3739, 0.1538]], "relaxed_in": "r²SCAN", "starting_structure": "a calculated one from the Alexandria database"}, "values": {"refractive_index_at_long_wavelengths": 2.17, "electronic_permittivity": 4.7, "refractive_index_at_589_nm": 2.27, "refractive_index_at_589_nm_by_polarisation": {"across c": 2.35, "along c": 2.11}, "birefringence_at_long_wavelengths": 0.199, "birefringence_at_589_nm": 0.242, "abbe_number": 14, "onset_of_direct_absorption_at_1_per_μm_eV": 2.99, "onset_above_band_gap_eV": 0.02, "onset_of_direct_absorption_at_10_per_μm_eV": 3.94, "direct_absorption_at_589_nm_per_μm": 0, "efficiency_of_an_ideal_solar_cell_0.5_μm_thick_by_direct_absorption_percent": 4.6}, "ground_state": {"method": "r²SCAN", "program": "dft", "energy_above_hull_meV_per_atom": 65, "magnetic_order": "none"}, "notes_on_the_results": {"notes": ["Every transition is moved up by 1.33 eV, which makes the least direct gap 2.97 eV, as in HSE06. That is also its band gap.", "The transition across r²SCAN's least direct gap, at Γ, is weak: its Kane energy 2|p|²/m is 0.12 eV, as a mean over polarisations (0.11 across c and 0.13 along c). Several states lie at each end, and the Kane energy is summed over those at one end. The first transition at that point whose mean Kane energy is 1 eV or more lies 2.02 eV higher.", "The polarisations' onsets lie close together: their spread, from where one reaches 1 per μm to where all do, is 0.01 eV.", "Up to 10 eV, the mean ε₂, smoothed by 0.1 eV, has peaks of 6.2 at 5.5 eV, 6.5 at 6.1 eV, 5.6 at 7.1 eV and 3.4 at 9.0 eV.", "Sunlight (AM1.5G) offers 2.0 mA/cm² above the band gap of 2.97 eV, of which a film 500 nm thick on a mirror, with no reflection at its front, absorbs 1.9. With only the radiative loss of a perfect absorber with that gap, a film's efficiency would be 4.6%.", "Spin–orbit coupling, which is left out, narrows the least direct gap by 0.21 eV, and may move the onsets by as much."]}, "run_times": {"this_property": ["HSE06 single point with band energies (18 atoms, 48 k-points, bands at 2 k-points): 76 s on 16 vCPUs (Intel Xeon).", "r²SCAN single point with independent-particle optics (18 atoms, 75 k-points, 183 bands, k·p interpolation between the k-points): 96 s on 4 vCPUs (Intel Xeon).", "r²SCAN single point with independent-particle optics (18 atoms, 75 k-points, 1 k-point for the optics, 72 empty bands): 39 s on 4 vCPUs (Intel Xeon).", "Together these used 29 vCPU-minutes."]}}